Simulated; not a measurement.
{"formula": "Sr4CoRe2O12", "space_group": "R-3m", "property": "Bader charges", "method": {"name": "r²SCAN+U (U = 2.3 eV on Co), with Bader's analysis of the density", "program": "our DFT code", "known_error": "In our tests on over 100 crystals, our DFT code's and VASP's mean charges of an element differed by 0.01 e in the median, and by about 0.3 e at most, in perchlorates, where our DFT code's match a calculation with all the electrons."}, "notes": ["Sites are numbered by element in the order of the structure's list, and are given only where an element's atoms differ by 0.05 e or more.", "A Bader charge is not an oxidation state: in a salt it's usually smaller, and in an alloy it also counts how the atoms share the space.", "Our own script averages the atoms' charges, and gives any maximum of the density on a bond between two like atoms of a non-metal or metalloid to those atoms.", "The values leave out spin–orbit coupling.", "The remaining notes are on the crystal's structure and ground state.", "In our tests on oxides, the gap in r²SCAN with a U missed measured ones by 0.5 eV on average, and was about as often too wide as too narrow.", "r²SCAN+U can choose the wrong magnetic order, or give one to a crystal that really has none."], "values": {"mean_charges_e": {"Sr": 1.67, "Co": 1.48, "Re": 3.09, "O": -1.19}, "charges_of_unlike_sites_e": {"O1": -1.26, "O2": -1.12}, "mean_basin_volumes_Å3": {"Sr": 15.8, "Co": 8.3, "Re": 8.4, "O": 12.4}}, "structure": {"cell": {"a": 5.54, "c": 26.85}, "sites": [["Sr", "6c", 0, 0, 0.1326], ["Sr", "6c", 0, 0, 0.2918], ["Co", "3a", 0, 0, 0], ["Re", "6c", 0, 0, 0.4209], ["O", "18h", 0.1584, 0.8416, 0.623], ["O", "18h", 0.1623, 0.8377, 0.4564]], "relaxed_in": "r²SCAN+U (U = 2.3 eV on Co)", "starting_structure": "a calculated one from the Open Quantum Materials Database"}, "ground_state": {"method": "r²SCAN+U", "program": "our DFT code", "energy_above_hull_meV_per_atom": 0, "magnetic_order": "antiferromagnetic"}, "run_times": {"this_property": ["Our DFT code, r²SCAN+U single point with Bader charges (38 atoms, 100 k-points, spin-polarised): 89 s on 16 vCPUs (AMD EPYC)."]}}